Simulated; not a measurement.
{"material": "amorphous SiO₂/largely crystalline HfO₂ with an oxide layer of Pb", "family": "dipole layers between amorphous silica and largely crystalline hafnia", "design": {"dopant": "Pb", "codopant": null, "share": 50}, "added_cations_1e14_per_cm2": {"Pb": 7.26}, "method": "Learned potentials made this structure. NEP89 quenched the two films, and PET-MAD relaxed them, and then, with every mass set to 25 u, melted the middle of the stack at 5000 K, held it at 3200 K for 4.5 ps, cooled it to 1400 K in 9 ps and then to 100 K, and relaxed it. r²SCAN at 500 eV (PAW, Γ point, dipole correction) then relaxed it for up to 12 steps, towards 0.12 eV/Å. Atoms tagged 0 stayed where the potentials put them, and those tagged 2 moved as one body. The undoped stacks' and crystalline oxides' values were calculated beforehand in the DFT code, with the same PAW files. A threshold shift is the vacuum step of a blank, which is the same stack with a layer of HfO₂, less this stack's.", "check_against_measurements": "This method missed its check: for six elements, differences between mean shifts were 0.32 V off, where 0.25 was allowed and predicting no change gives 0.44. That supports a large change's direction, and not its size. The other quantities are unchecked. No measured shift was compared for Pb.", "limits": "There is no silicon channel, gate metal or fixed charge, and the layer was put at the interface by hand. The potentials have no explicit long-range electrostatics. PET-MAD's energies favour large dipoles more than r²SCAN's do, so it probably exaggerates differences between layers. The slab's free faces can set its gap. The melt's height is fixed by an assumed volume for each oxide, which the added thickness mostly repeats.", "note": "This is one small glass. Its step scatters from glass to glass by 0.6 to 1.2 V, depending on the layer, so only the mean of many is a prediction. A state's shares are as the DFT code divides it among the atoms, and another division would give other shares.", "zero_of_the_shifts": "The blank only adds HfO₂ to HfO₂, which should shift nothing, yet its vacuum step lies 0.26 ± 0.05 V from that of the stack with no layer, for an unknown cause. So the zero of these shifts is unsure by about that much, and those from the blank were mostly more negative than the measured ones.", "threshold_shift_of_all_cells_V": {"mean": -0.876, "standard_error": 0.071, "cells": 128, "mean_from_the_stack_with_no_layer": -0.611}, "r2SCAN": {"vacuum_step_hafnia_less_silica_eV": -0.747, "slab_gap_eV": 3.171, "highest_filled_state_shares": {"Si": 0.02, "O": 0.73, "Hf": 0.03, "Pb": 0.22}, "lowest_empty_state_shares": {"Si": 0.01, "O": 0.39, "Hf": 0.03, "Pb": 0.57}, "threshold_shift_V": -0.947, "largest_force_left_eV_per_angstrom": 0.19, "dopants": {"Pb": {"effective_coordination_number": 3.62, "oxygen_bond_angstrom": 2.375, "share_of_its_oxygens_on_Si": 0.35, "share_of_its_oxygens_on_Hf": 0.65}}, "Si_O_Si_bridges": 44, "oxygens_on_one_Si": 8, "O_O_bonds": 0}, "structure_from_the_learned_potentials": {"cell_angstrom": [10.5, 10.5, 30.0], "elements": "Si O O O O O Si O O O O O Si Si O Si O O O Si O O O Si O Si Si Si O O Si Si O Si Si Si O O O Si Si O Si O O Si O O O O O Si O Si O O O O Si O Si O Si O O O O O O O O O O O O O O O Hf Hf O O O O O Hf Hf Hf Hf O O O O O O O Hf O Hf Hf O Hf O Hf Hf O O O O O Hf O O O O O O Hf O O O Hf O O Hf Hf O Hf O O Hf O Hf Hf O Hf O O O O O O Hf Hf Pb O O Pb Pb O Pb Pb O Pb O Pb O Pb O O", "tags": "1101111100111111100001001000011101100010000010000010101010100010111001111112221212212121112122112122222122211121121221121211111222122122111222111111111111111111", "positions_angstrom": [[10.123, 1.473, 11.909], [9.612, 5.452, 14.762], [5.498, 1.942, 7.93], [5.479, 8.144, 12.04], [8.602, 1.935, 12.389], [5.396, 0.047, 11.224], [2.467, 6.641, 9.575], [6.161, 3.893, 18.57], [8.62, 5.064, 6.831], [3.021, 6.167, 8.137], [3.46, 1.458, 12.53], [7.64, 3.994, 11.089], [6.287, 9.212, 11.098], [7.401, 3.047, 12.359], [3.692, 7.458, 10.238], [8.384, 4.355, 15.071], [5.751, 5.817, 10.843], [2.45, 4.68, 5.928], [6.457, 4.384, 8.159], [3.416, 8.642, 6.392], [3.221, 0.674, 7.57], [8.122, 5.902, 9.423], [1.993, 8.897, 7.187], [6.089, 3.212, 7.108], [8.079, 6.494, 11.967], [8.752, 9.887, 7.453], [2.376, 6.126, 6.622], [6.188, 8.374, 7.942], [5.011, 3.895, 6.105], [3.998, 1.835, 10.071], [2.332, 5.425, 12.265], [4.717, 1.469, 11.501], [9.232, 0.253, 6.153], [7.394, 5.583, 10.87], [0.179, 6.612, 14.247], [0.744, 7.982, 7.714], [3.233, 3.182, 7.923], [9.786, 8.64, 7.625], [1.136, 7.552, 9.25], [7.53, 5.58, 7.946], [8.826, 3.444, 6.732], [0.48, 1.343, 7.77], [0.002, 1.269, 6.211], [3.533, 9.895, 5.361], [2.069, 5.482, 10.641], [3.462, 3.5, 6.324], [7.404, 2.807, 6.26], [4.726, 8.61, 7.325], [8.807, 0.345, 8.772], [3.287, 2.171, 5.417], [3.677, 6.317, 12.554], [3.953, 1.818, 8.472], [10.254, 10.453, 12.397], [2.821, 0.724, 5.964], [2.75, 3.972, 12.787], [9.991, 2.781, 5.804], [5.908, 2.389, 12.152], [9.069, 2.975, 8.274], [4.684, 6.898, 11.412], [6.768, 6.92, 7.524], [9.789, 1.638, 8.831], [0.836, 6.633, 6.784], [2.312, 2.452, 13.163], [7.237, 9.408, 7.279], [7.766, 9.406, 11.692], [10.296, 1.78, 10.328], [0.806, 2.349, 12.568], [3.229, 7.18, 5.71], [1.272, 0.677, 5.45], [7.492, 3.911, 13.729], [7.234, 5.1, 15.998], [6.265, 8.646, 9.556], [0.654, 5.576, 20.416], [8.669, 5.346, 20.987], [9.193, 1.819, 20.851], [10.009, 5.326, 24.59], [1.952, 5.332, 24.629], [7.52, 3.584, 22.821], [2.489, 1.782, 19.206], [0.804, 0.077, 24.21], [0.501, 8.48, 19.807], [10.047, 3.576, 22.632], [1.954, 8.826, 24.629], [5.886, 8.795, 20.134], [4.754, 5.338, 24.571], [2.342, 9.048, 19.346], [3.385, 8.831, 23.094], [2.277, 5.083, 19.379], [7.407, 5.39, 19.148], [3.22, 7.078, 18.996], [4.756, 1.837, 24.572], [1.94, 1.525, 17.32], [10.046, 7.078, 22.633], [4.795, 7.083, 22.612], [3.636, 3.536, 18.933], [3.712, 1.841, 20.936], [8.637, 5.334, 23.117], [6.135, 0.162, 18.428], [8.637, 1.834, 23.116], [0.805, 7.079, 24.211], [7.522, 7.086, 22.821], [6.045, 0.086, 24.204], [4.754, 8.835, 24.568], [2.825, 7.024, 16.726], [0.806, 3.578, 24.211], [2.266, 0.078, 22.811], [4.794, 3.581, 22.616], [1.976, 8.849, 17.354], [1.36, 6.96, 15.302], [3.59, 5.303, 20.947], [6.047, 3.585, 24.204], [4.53, 8.437, 16.652], [5.948, 6.78, 18.625], [7.194, 5.336, 24.634], [3.682, 0.066, 18.957], [2.269, 3.581, 22.814], [10.01, 8.834, 24.588], [6.027, 8.728, 17.914], [9.155, 10.369, 18.576], [1.956, 1.827, 24.629], [6.262, 1.904, 20.449], [6.047, 7.086, 24.201], [6.107, 5.349, 20.722], [1.871, 5.438, 17.498], [4.851, 7.043, 20.432], [9.927, 3.717, 20.467], [8.867, 3.946, 18.848], [3.386, 1.83, 23.097], [7.197, 1.837, 24.639], [7.519, 0.087, 22.822], [5.1, 3.541, 20.426], [7.194, 8.837, 24.635], [3.385, 5.333, 23.096], [5.195, 0.213, 20.363], [2.266, 7.081, 22.81], [8.637, 8.836, 23.115], [8.789, 8.838, 21.059], [3.495, 8.733, 20.995], [2.258, 2.196, 14.737], [4.793, 0.084, 22.616], [10.014, 1.828, 24.585], [10.045, 0.074, 22.63], [9.78, 7.103, 20.529], [9.887, 10.429, 20.396], [2.894, 0.09, 15.979], [8.762, 6.943, 18.809], [7.395, 8.438, 16.551], [5.207, 3.876, 16.49], [9.638, 7.923, 11.361], [1.314, 0.345, 20.022], [7.758, 1.775, 18.166], [0.832, 3.346, 16.245], [9.864, 7.927, 13.75], [8.615, 9.94, 13.758], [9.034, 3.042, 15.718], [9.559, 8.499, 17.274], [1.136, 3.255, 19.541], [6.118, 7.004, 15.084], [0.969, 5.993, 12.924], [4.352, 5.85, 16.04]]}, "structure_after_r2SCAN": {"cell_angstrom": [10.5, 10.5, 30.0], "elements": "Si O O O O O Si O O O O O Si Si O Si O O O Si O O O Si O Si Si Si O O Si Si O Si Si Si O O O Si Si O Si O O Si O O O O O Si O Si O O O O Si O Si O Si O O O O O O O O O O O O O O O Hf Hf O O O O O Hf Hf Hf Hf O O O O O O O Hf O Hf Hf O Hf O Hf Hf O O O O O Hf O O O O O O Hf O O O Hf O O Hf Hf O Hf O O Hf O Hf Hf O Hf O O O O O O Hf Hf Pb O O Pb Pb O Pb Pb O Pb O Pb O Pb O O", "tags": "1101111100111111100001001000011101100010000010000010101010100010111001111112221212212121112122112122222122211121121221121211111222122122111222111111111111111111", "positions_angstrom": [[10.058, 1.293, 11.894], [9.45, 5.073, 14.681], [5.498, 1.942, 7.93], [5.369, 7.936, 12.064], [8.545, 1.804, 12.342], [5.27, -0.17, 11.194], [2.403, 6.627, 9.545], [5.902, 3.199, 18.215], [8.62, 5.064, 6.831], [3.021, 6.167, 8.137], [3.365, 1.18, 12.495], [7.466, 3.804, 11.005], [6.184, 9.016, 11.133], [7.296, 2.856, 12.294], [3.6, 7.409, 10.275], [8.223, 3.977, 15.022], [5.61, 5.664, 10.772], [2.45, 4.68, 5.928], [6.457, 4.384, 8.159], [3.416, 8.642, 6.392], [3.221, 0.674, 7.57], [8.066, 5.834, 9.459], [1.993, 8.897, 7.187], [6.089, 3.212, 7.108], [7.899, 6.263, 12.0], [8.752, 9.887, 7.453], [2.376, 6.126, 6.622], [6.188, 8.374, 7.942], [5.011, 3.895, 6.105], [3.982, 1.744, 10.06], [2.183, 5.162, 12.065], [4.627, 1.262, 11.484], [9.232, 0.253, 6.153], [7.248, 5.404, 10.843], [0.03, 6.187, 14.104], [0.744, 7.982, 7.714], [3.233, 3.182, 7.923], [9.786, 8.64, 7.625], [1.107, 7.578, 9.247], [7.53, 5.58, 7.946], [8.826, 3.444, 6.732], [0.48, 1.343, 7.77], [0.002, 1.269, 6.211], [3.533, 9.895, 5.361], [1.925, 5.406, 10.47], [3.462, 3.5, 6.324], [7.404, 2.807, 6.26], [4.726, 8.61, 7.325], [8.807, 0.345, 8.772], [3.287, 2.171, 5.417], [3.501, 6.063, 12.468], [3.953, 1.818, 8.472], [10.105, 10.223, 12.214], [2.821, 0.724, 5.964], [2.638, 3.646, 12.266], [9.991, 2.781, 5.804], [5.829, 2.146, 12.14], [9.069, 2.975, 8.274], [4.552, 6.72, 11.405], [6.768, 6.92, 7.524], [9.789, 1.638, 8.831], [0.836, 6.633, 6.784], [2.308, 2.288, 13.099], [7.237, 9.408, 7.279], [7.645, 9.182, 11.767], [10.3, 1.766, 10.347], [0.731, 1.984, 12.785], [3.229, 7.18, 5.71], [1.272, 0.677, 5.45], [7.284, 3.744, 13.653], [7.152, 4.683, 16.066], [6.244, 8.529, 9.566], [0.371, 4.981, 20.02], [8.399, 4.735, 20.598], [8.941, 1.213, 20.518], [9.762, 4.714, 24.234], [1.704, 4.72, 24.273], [7.272, 2.972, 22.465], [2.202, 1.19, 18.9], [0.556, -0.536, 23.854], [0.227, 7.832, 19.35], [9.799, 2.963, 22.276], [1.706, 8.213, 24.273], [5.69, 8.184, 19.838], [4.506, 4.726, 24.215], [2.087, 8.45, 19.041], [3.137, 8.218, 22.739], [2.036, 4.469, 19.068], [7.142, 4.751, 18.663], [2.96, 6.461, 18.674], [4.508, 1.225, 24.217], [1.724, 0.938, 17.004], [9.798, 6.466, 22.277], [4.547, 6.47, 22.256], [3.381, 2.917, 18.613], [3.454, 1.207, 20.591], [8.39, 4.721, 22.761], [5.876, -0.428, 18.095], [8.389, 1.221, 22.761], [0.557, 6.466, 23.856], [7.275, 6.473, 22.466], [5.797, -0.526, 23.848], [4.506, 8.223, 24.213], [2.743, 6.419, 16.47], [0.558, 2.965, 23.856], [2.018, -0.534, 22.455], [4.546, 2.969, 22.26], [1.929, 8.312, 17.018], [1.255, 6.463, 15.108], [3.344, 4.704, 20.606], [5.799, 2.972, 23.848], [4.48, 7.85, 16.429], [5.676, 6.175, 18.272], [6.946, 4.723, 24.278], [3.424, -0.509, 18.58], [2.021, 2.969, 22.458], [9.762, 8.222, 24.233], [6.007, 8.132, 17.666], [8.91, 9.816, 18.197], [1.708, 1.215, 24.273], [6.007, 1.281, 20.192], [5.799, 6.473, 23.845], [5.868, 4.724, 20.309], [1.779, 4.77, 17.14], [4.634, 6.423, 20.079], [9.646, 3.112, 20.117], [8.601, 3.263, 18.474], [3.138, 1.218, 22.741], [6.949, 1.225, 24.283], [7.271, -0.525, 22.467], [4.874, 2.912, 20.085], [6.946, 8.224, 24.279], [3.137, 4.72, 22.741], [4.954, -0.387, 20.02], [2.018, 6.468, 22.454], [8.389, 8.224, 22.759], [8.552, 8.241, 20.696], [3.272, 8.144, 20.633], [2.531, 2.434, 14.662], [4.545, -0.529, 22.26], [9.766, 1.215, 24.229], [9.797, -0.538, 22.274], [9.491, 6.491, 20.161], [9.61, 9.846, 20.035], [3.17, -0.533, 16.068], [8.461, 6.377, 18.436], [7.314, 7.95, 16.206], [4.867, 3.276, 16.11], [9.472, 7.659, 11.304], [1.052, -0.291, 19.7], [7.555, 1.251, 17.599], [0.72, 2.807, 16.037], [9.782, 7.57, 13.654], [8.63, 9.681, 13.761], [8.763, 2.554, 15.489], [9.471, 7.922, 16.959], [0.868, 2.661, 19.217], [6.077, 6.469, 14.83], [0.778, 5.557, 12.763], [4.216, 5.299, 15.683]]}, "run_times": ["melt and quench of 2 cells with the learned potential PET-MAD, 64 runs (160 atoms): 1,930 to 5,071 s each on 4 vCPUs (AMD EPYC, Intel Xeon).", "r²SCAN relaxation, 128 runs (160 atoms): 90 to 915 s each on 16 vCPUs (AMD EPYC, Intel Xeon).", "HSE06 single point, 4 runs (160 atoms): 415 to 471 s each on 16 vCPUs (AMD EPYC)."]}